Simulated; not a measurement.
{"formula": "Co3Ga2Al", "space_group": "P4/mmm", "property": "surface energy and work function", "of": {"face": "(1 1 0)", "termination": "Co3Ga2Al, with Co3Ga2Al at 2.03 Å beneath it as cut"}, "method": {"name": "r²SCAN on a slab", "program": "dft", "known_error": "In our r²SCAN tests on four faces of Fe and Ni, work functions were 0.25 to 1.0 eV too low, and Fe's mean surface energy matched measurement; other magnets' are untested."}, "notes": ["The slab was started in the crystal's magnetic order, and no other was tried at the face.", "The surface stress is rough: in our test on one face of a metal, it went from 0.8 to 1.9 N/m with the mesh and the thickness.", "The moments are sizes, for each element's outermost atoms, however deep those lie. Each is within a sphere whose radius is about 0.4 of its atom's shortest bond, so a change in that bond at the face changes the value by that alone.", "The slab is bare and stoichiometric. A learned potential (PET-OMat) chose its cut and starting positions, from which r²SCAN relaxed it. A reconstruction may have been missed, and no other thickness was tried.", "The remaining notes are on the crystal's structure and ground state.", "r²SCAN can give a metal moments that are too large, or that the real one lacks, and can choose the wrong order."], "structure": {"cell": {"a": 2.87, "c": 8.397}, "sites": [["Co", "1a", 0, 0, 0], ["Co", "2g", 0, 0, 0.3331], ["Ga", "2h", 0.5, 0.5, 0.168], ["Al", "1d", 0.5, 0.5, 0.5]], "relaxed_in": "r²SCAN", "starting_structure": "a calculated one from the Open Quantum Materials Database", "slab": {"atoms": 72, "thickness_A": 12.2, "surface_cell": {"a": 4.06, "b": 16.79, "gamma": 90.0}}}, "values": {"surface_energy_J_per_m2": 1.81, "work_function_eV": 4.89, "tensile_surface_stress_averaged_over_directions_N_per_m": 2.9, "outer_atoms_move_out_from_slab_middle_A": {"Ga": 0.13, "Al": -0.03, "Co": -0.01}, "moment_within_spheres_of_topmost_atoms_μB": {"Co": 1.31}, "their_moment_within_spheres_in_the_crystal_μB": {"Co": 0.66}}, "ground_state": {"method": "r²SCAN", "program": "dft", "energy_above_hull_meV_per_atom": 0, "magnetic_order": "antiferromagnetic"}, "notes_on_the_results": {"notes": ["The cut breaks 23.5 Co–Ga (2.46 to 2.47 Å), 17.6 Co–Co (2.87 Å), 11.7 Co–Al (2.47 Å), 11.7 Ga–Ga (2.87 Å) and 5.9 Al–Al (2.87 Å) bonds per nm², for the two new faces together."]}, "run_times": {"this_property": ["The learned potential PET-OMat, first guess at the structure, which DFT may not use (12 atoms): 7 s on 4 vCPUs (AMD EPYC).", "The learned potential PET-OMat, screening and relaxations of candidate slabs, 4 runs: from 14 s (at most 105 atoms) to 4.0 min (at most 96 atoms, 11 faces) on 16 vCPUs (AMD EPYC), summing to 5.7 min.", "r²SCAN relaxation in a fixed cell, 4 runs (spin-polarised, cell with vacuum): from 28 s (24 atoms, 81 k-points, 4 steps) to 2.7 min (72 atoms, 27 k-points, 5 steps) on 16 vCPUs (AMD EPYC), summing to 7.6 min.", "r²SCAN single point, 7 runs (spin-polarised): from 33 s (12 atoms, 1,748 k-points) to 5.0 min (72 atoms, 56 k-points, cell with vacuum) on 16 vCPUs (AMD EPYC), summing to 15 min.", "Together these used 7.6 vCPU-hours.", "These runs were for 4 cuts of its faces together."]}}